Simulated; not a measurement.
{"formula": "LaCoGe3", "space_group": "I4mm", "property": "relaxed structure and ground state", "method": {"name": "PBE", "program": "dft", "in_general": "The crystal is relaxed with density functional theory in a plane-wave PAW code, using PBE, a GGA functional, with spin. DFT starts from a learned potential's guess (PET-MAD or PET-OMat) where that lies near the starting structure, and from the starting structure too where the guess goes far. A few collinear magnetic orders are tried wherever a moment survives, and the relaxation keeps the starting symmetry unless such an order lowers it. All this is at 0 K, for perfectly ordered crystals, without zero-point energy, spin–orbit coupling, a Hubbard U or long-range dispersion forces."}, "values": {"volume_Å3_per_atom": 18.93, "density_g_per_cm3": 7.29, "formation_energy_eV_per_atom": -0.613, "band_gap_eV": 0.0, "magnetic_order": "none"}, "structure": {"cell": {"a": 4.366, "c": 9.934}, "sites": [["La", "2a", 0, 0, 0], ["Co", "2a", 0, 0, 0.3344], ["Ge", "2a", 0, 0, 0.5667], ["Ge", "4b", 0, 0.5, 0.2418]], "relaxed_in": "PBE", "starting_structure": "a measured one from the Crystallography Open Database", "before_relaxation": {"space_group": "I4mm", "cell": {"a": 4.35, "c": 9.868}, "sites": [["La", "2a", 0, 0, 0], ["Co", "2a", 0, 0, 0.3361], ["Ge", "2a", 0, 0, 0.5659], ["Ge", "4b", 0, 0.5, 0.2353]]}}, "measured": ["Measured at an unlisted temperature: a = 4.350 Å and c = 9.868 Å (Pecharsky et al., Physical Review B 47, 11839, 1993; COD 1527923). The relaxed volume is 1.4% larger. In the measured cell, the relaxed fractional coordinates put every atom within 0.05 Å of its measured place."], "notes_on_the_results": {"notes": ["Relaxed LaCoGe₃: space group I4mm, 5 atoms in the primitive cell, 18.93 Å³ per atom, 7.29 g/cm³", "Neighbours: La has 12 Ge (4 at 3.16, 4 at 3.25 and 4 at 3.37 Å) and 5 Co (1 at 3.32 and 4 at 3.50 Å). Co has 5 Ge (1 at 2.31 and 4 at 2.37 Å) and 5 La (1 at 3.32 and 4 at 3.50 Å). Ge1 has 1 Co at 2.31 Å, 4 Ge at 2.79 Å and 4 La at 3.16 Å. Ge2 has 2 Co at 2.37 Å (134° apart), 6 Ge (2 at 2.79 and 4 at 3.09 Å) and 4 La (2 at 3.25 and 2 at 3.37 Å).", "Formation energy: −0.613 eV per atom, from double hcp La (space group P6_3/mmc), ferromagnetic hcp Co (space group P6_3/mmc) and Ge (space group Fd-3m).", "Magnetism: no moments. No lower state came from starting with parallel or opposed spins.", "Band gap (PBE): none, so it is a metal. The density of states at the Fermi level, averaged over about 0.1 eV, is 0.39 per eV per atom."]}, "run_times": {"this_calculation": ["PBE single point, 12 runs: from 10 s (5 atoms, 400 k-points, light settings) to 56 s (10 atoms, 256 k-points, spin-polarised, light settings) on 4 vCPUs, summing to 4.3 min.", "PBE relaxation (5 atoms, 400 k-points, 6 steps): 15 s on 4 vCPUs (AMD EPYC).", "PBE single point with band energies (5 atoms, 512 k-points, bands at 199 k-points): 30 s on 4 vCPUs (AMD EPYC).", "Together these used 20 vCPU-minutes."]}}